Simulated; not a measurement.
{"formula": "Ca2AuZn3Al4", "space_group": "P-4m2", "property": "plasma frequency and Fermi velocity", "method": {"name": "r²SCAN", "program": "The DFT code and BoltzTraP2 26.3.1", "known_error": "In our tests on 28 metals, its plasma frequencies missed the measured ones by 13% in the median and were mostly too high, most of all in the magnets Fe and FeSn, at 1.7 and 2.6 times the measured."}, "notes": ["BoltzTraP2 interpolated the bands from 693 irreducible k-points. The sums over the Fermi surface are at 300 K, without spin–orbit coupling. The plasma frequency is Drude's, unscreened. All electrons are taken to have one mean free path λ, which isn't calculated. Correlations that make electrons heavier are left out."], "structure": {"cell": {"a": 4.201, "c": 10.984}, "sites": [["Ca", "2g", 0, 0.5, 0.2496], ["Au", "1a", 0, 0, 0], ["Zn", "1b", 0.5, 0.5, 0], ["Zn", "2g", 0, 0.5, 0.6385], ["Al", "1c", 0.5, 0.5, 0.5], ["Al", "1d", 0, 0, 0.5], ["Al", "2g", 0, 0.5, 0.8662]], "relaxed_in": "r²SCAN", "starting_structure": "a calculated one from the Alexandria database"}, "values": {"plasma_frequency_eV": 5.94, "rms_fermi_velocity_1e5_m_per_s": 8.61, "resistivity_times_mean_free_path_1e-16_ohm_m2": 12.3, "lowest_plasma_frequency_eV": 5.41, "highest_plasma_frequency_eV": 6.19, "resistivity_times_mean_free_path_along_best_axis_1e-16_ohm_m2": 11.2, "resistivity_times_mean_free_path_along_worst_axis_1e-16_ohm_m2": 15.2}, "ground_state": {"method": "r²SCAN", "program": "dft", "energy_above_hull_meV_per_atom": 54, "magnetic_order": "none"}, "notes_on_the_results": {"notes": ["The plasma frequency is 6.19 eV in the ab plane and 5.41 along c, with a root mean square of 5.94. On their own k-mesh, these sums have 0.35 states per eV and atom at the Fermi level.", "The resistivity times λ is 11.2 × 10⁻¹⁶ Ω m² in the ab plane and 15.2 along c, with a harmonic mean of 12.3."]}, "run_times": {"this_property": ["r²SCAN single point with band energies (10 atoms, 256 k-points, bands at 50 k-points): 19 s on 4 vCPUs (AMD EPYC).", "r²SCAN single point with band energies, 6 runs (10 atoms, 256 k-points): from 10 s (bands at 270 k-points) to 25 s (bands at 693 k-points) on 16 vCPUs (AMD EPYC), summing to 1.8 min.", "BoltzTraP2, band interpolation and Boltzmann transport, 4 runs (10 atoms, 6 bands): from 14 s (50 irreducible k-points) to 16 s (693 irreducible k-points) on 4 vCPUs (AMD EPYC), summing to 60 s.", "Together these used 34 vCPU-minutes."]}}